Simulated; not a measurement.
{"formula": "VS2Cl2", "space_group": "C2/m", "property": "orbital make-up of the electronic states", "method": {"name": "r²SCAN+rVV10, with Löwdin's projections of the states", "program": "our DFT code", "known_error": "In our tests on 61 crystals, our DFT code and VASP agreed within 0.05 eV on a centre and 1 point on a share nine times in ten, but another choice of orbitals often changes a share by 10 to 60% of itself, and typically moves a centre by 0.1 eV, or by 0.3 for an early metal's d and 0.7 for a metal's p."}, "notes": ["Our DFT code projects the states on free atoms' orbitals, made orthogonal by Löwdin's method, and our own script averages over energy, so counts and shares are approximate.", "A shell's centre is the mean energy of the middle 80% of its filled states, over all its element's atoms, and its marks are the means around their 10% and 90% points. Its count includes its share of the bonds, so a formally empty shell has one too.", "Energies are from the valence-band top, and states are counted down to −17 eV. A shell may have gaps between its marks, so its centre is a mean and needn't be a level. Weight in a distant band can pull a mark far out, and the centre too.", "The shares of the highest filled and the lowest empty state are means over any states that are degenerate with them. Those within 0.3 eV can differ, since a flatter band nearby can outweigh that state.", "The rest of the states lies in shells that aren't named, such as most elements' outer s, or in no orbital, as between the atoms. Most metals' empty p shells aren't projected on, so their neighbours' counts and shares take in part of that weight.", "The remaining notes are on the crystal's structure and ground state.", "Without a U, the gap in r²SCAN+rVV10 of a compound with moments on an open d shell can be several times too narrow.", "r²SCAN+rVV10 can choose the wrong magnetic order, or give one to a crystal that really has none."], "structure": {"cell": {"a": 6.129, "b": 11.048, "c": 6.548, "beta": 112.01}, "sites": [["V", "4g", 0, 0.1394, 0], ["S", "4i", 0.1368, 0, 0.3103], ["S", "4i", 0.327, 0, 0.1236], ["Cl", "8j", 0.2229, 0.2116, 0.7694]], "relaxed_in": "r²SCAN+rVV10", "starting_structure": "a calculated one from the Alexandria database"}, "values": {"filled_shells": {"V 3d": {"electrons_per_atom": 3.7, "centre_eV": -2.02, "lower_mark_eV": -6.3, "upper_mark_eV": -0.1}, "S 3p": {"electrons_per_atom": 4.1, "centre_eV": null, "lower_mark_eV": null, "upper_mark_eV": -0.8}, "Cl 3p": {"electrons_per_atom": 5.4, "centre_eV": -2.89, "lower_mark_eV": -4.8, "upper_mark_eV": -1.3}}, "shares_within_0.3_eV_of_the_valence_band_top_percent": {"V 3d": 68, "Cl 3p": 18, "S 3p": 12, "the rest": 1}, "shares_within_0.3_eV_of_the_conduction_band_bottom_percent": {"V 3d": 68, "S 3p": 18, "Cl 3p": 10, "the rest": 4}, "shares_of_the_highest_filled_state_percent": {"V 3d": 53, "S 3p": 24, "Cl 3p": 22, "the rest": 1}, "shares_of_the_lowest_empty_state_percent": {"V 3d": 68, "S 3p": 17, "Cl 3p": 10, "the rest": 4}}, "ground_state": {"method": "r²SCAN+rVV10", "program": "our DFT code", "energy_above_hull_meV_per_atom": 39, "magnetic_order": "antiferromagnetic"}, "notes_on_the_results": {"notes": ["Part of S 3p lies far down, among the s bands, which pull its lower mark down to −7.8 eV, and can pull its centre too, which comes out at −3.79 eV, so neither is given as a value."]}, "run_times": {"this_property": ["Our DFT code, r²SCAN+rVV10 single point with density of states (20 atoms, 36 k-points, 441-point k-mesh for the density of states, spin-polarised): 1.7 min on 16 vCPUs (Intel Xeon)."]}}